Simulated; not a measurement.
{"formula": "AgTaO(SeO3)2", "space_group": "Cmcm", "property": "lattice thermal conductivity", "of": {"temperature_K": 600}, "method": {"name": "the phonons' Boltzmann equation with three-phonon, four-phonon and isotope scattering, and wave-like tunnelling between branches, on forces from r²SCAN+rVV10", "program": "The DFT code, phono3py 4.13 and FourPhonon 1.3, with our own scripts for the force constants", "known_error": "In our tests near 300 K, some in PBEsol, crystals that were too anharmonic for this method or had imaginary modes came out at 0.3 to 4 times the measured value."}, "notes": ["An element's sites are numbered in the order in which the structure lists them.", "Wavevectors q are in the reciprocal axes of the conventional cell.", "The values leave out spin–orbit coupling.", "The remaining notes are on the crystal's structure and ground state.", "r²SCAN+rVV10 puts Cu's and Ag's filled d levels too high, so such a compound's gap is typically 0.8 to 1.5 eV too narrow, and can close.", "With spin–orbit coupling a gap in r²SCAN+rVV10 is usually too narrow, so it needn't be nearer the real one than the gap without."], "caution": "Some of these results are doubtful; see the notes after them.", "structure": {"cell": {"a": 10.675, "b": 7.766, "c": 7.28}, "sites": [["Ag", "4a", 0, 0, 0], ["Ta", "4b", 0, 0.5, 0], ["Se", "8g", 0.2128, 0.2368, 0.25], ["O", "4c", 0, 0.5838, 0.25], ["O", "8g", 0.1469, 0.0425, 0.25], ["O", "16h", 0.1317, 0.3291, 0.0656]], "relaxed_in": "r²SCAN+rVV10", "starting_structure": "a measured one from the Crystallography Open Database"}, "values": {"conductivity_W_per_m_K": null}, "ground_state": {"method": "r²SCAN+rVV10", "program": "dft", "energy_above_hull_meV_per_atom": 0, "magnetic_order": "none"}, "notes_on_the_results": {"notes": ["The conductivity isn't settled, since at 600 K the calculated widths of its phonons are on average 14.8% of their frequencies, and we trust this perturbation theory only up to 8%. Without four-phonon scattering, whose calculated rates are unsure once they are so high, the mean width would be 8.9%. The fitted force constants give no imaginary phonon.", "Much of the heat would pass by tunnelling between modes, which this method overestimates in a crystal of weakly bound layers, chains or molecules. The solution itself came to 1.08 W/(m K), as a mean over directions. That and the figures below may be far off, and count as no values. In our tests, crystals that were too anharmonic mostly came out at 0.4 to 0.9 times their measured conductivities, but CuI at 4 times. The force constants were fitted to the forces in 64 randomly displaced supercells, with Born charges found by perturbation theory with r²SCAN.", "By direction, the solution came to 0.71 W/(m K) along a, 0.96 along b and 1.56 along c. The lowest isn't settled, since much of it is tunnelling between modes, which this method overestimates across weakly bound layers or chains.", "The heat capacity is 2.80 MJ/(m³ K). In displacements as large as classical thermal motion's, the cubic forces are 22% of the harmonic ones. The strongest bonds set that figure, which says little of a loosely held atom. Over all the modes, most of which carry little heat, the phonons' widths are on average 14.8% of their frequencies, and would be 8.9% without four-phonon scattering. Four-phonon collisions make 38% of the scattering of those that carry the heat.", "Half of the heat is carried by phonons below 90 cm⁻¹, and nine tenths below 654, in a spectrum that reaches 942. Half is carried by free paths of over 1.0 nm, in modes that hold 3.2% of the heat capacity. Half is carried by phonons that are faster than 2.3 km/s, and half by those that live longer than 0.40 ps. These medians follow whichever modes still carry the heat, so more scattering can raise them.", "By frequency, in steps of 100 cm⁻¹ from zero, the shares of the heat are 51, 15, 3, 3, 3, 10, 9 and 3%, with 2% above 800. By branch, counted from the lowest at each wavevector, the first 6 carry 11, 9, 7, 2, 3 and 1%, and the other 60 together 67%.", "These are the 8 modes with the largest shares of the heat on this mesh of 250 wavevectors, each with its number of equivalent wavevectors, its frequency, speed and lifetime, and their joint share: branch 2 at q = (1/5, 0, 0), ×2, 17 cm⁻¹, 2.6 km/s, 17 ps, 3.6%; branch 3 at q = (1/5, 0, 0), ×2, 19 cm⁻¹, 3.0 km/s, 9.4 ps, 2.6%; branch 10 at q = (0, 2/5, 1/5), ×4, 78 cm⁻¹, 5.1 km/s, 1.4 ps, 2.2%; branch 1 at q = (0, 0, 1/5), ×2, 23 cm⁻¹, 2.2 km/s, 7.9 ps, 2.2%; branch 3 at q = (0, 1/5, 0), ×2, 27 cm⁻¹, 2.8 km/s, 3.9 ps, 1.6%; branch 1 at q = (1/5, 1/5, 0), ×4, 15 cm⁻¹, 1.6 km/s, 7.3 ps, 1.5%; branch 53 at q = (3/5, 1/5, 1/5), ×8, 574 cm⁻¹, 11 km/s, 0.12 ps, 1.3%; branch 10 at q = (1/5, 2/5, 1/5), ×8, 80 cm⁻¹, 3.4 km/s, 0.90 ps, 1.2%. The modes nearest Γ also stand for the longer waves that the mesh misses, so their shares, and those of the lowest frequencies, depend on the mesh. The four-phonon rates are sampled at random, so the lifetime and share of a mode that is scattered mostly that way can be far off.", "It would be 32% higher without four-phonon scattering, the same with one isotope of each element, and 1% lower by relaxation times, which treat every collision as resisting the flow. Tunnelling between modes gives 59% of it, or 0.64 W/(m K), which is left out of the shares of the heat above. Our own correction for the longest sound waves, which phono3py's mesh samples poorly, gives 3% of the conductivity. In grains of 100 nm, whose walls scatter every phonon, it is 1.06 W/(m K), or 98% as much. Of the heat in those grains, tunnelling aside, half is carried below 115 cm⁻¹ and nine tenths below 654, and the lowest three branches carry 24%. Tunnelling isn't calculated again for the mean values without four-phonon scattering, with one isotope of each element and in grains, but is held at 0.64 W/(m K).", "By the fitted force constants, the lowest optical mode at Γ is 30 cm⁻¹, with 78% of its kinetic energy on Ag and 20% on Ta; and the lowest mode of the waves that double the cell, at the zone-boundary point q = (1, 0, 0), is 24 cm⁻¹, with 68% of its kinetic energy on O (55% on O3 and 11% on O2) and 32% on Se. Under 40 cm⁻¹ the fit can be off by tens of cm⁻¹, and can hide a weak instability.", "At 600 K its phonons are strongly damped. Heat then also shifts their frequencies, which is left out, and can change the value by a third or more.", "Its harmonic spectrum, by frozen waves, leaves it unsettled whether any mode is imaginary. The lowest came out at 11i cm⁻¹ at q = (0, 2/3, 0)."]}, "run_times": {"this_property": ["Drawing of randomly displaced supercells: 2 s on 4 vCPUs (AMD EPYC).", "r²SCAN+rVV10 single point, 68 runs: from 7 s (66 atoms, 4 k-points) to 41 s (110 atoms, 2×2×2 k-mesh) on 16 vCPUs (AMD EPYC), summing to 21 min.", "r²SCAN DFPT permittivity and Born charges with their ground state (22 atoms, 48 k-points, further k-points of its own for the field's response): 30 s on 16 vCPUs (AMD EPYC).", "phono3py and FourPhonon, phonon Boltzmann transport with three-phonon scattering and randomly sampled four-phonon processes, after a fit of force constants to given forces (22 atoms, 250 three-phonon q-points): 4.1 min on 16 vCPUs (AMD EPYC).", "Together these used 7.0 vCPU-hours."]}}